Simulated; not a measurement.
{"formula": "Sr3EuRhO6", "space_group": "R-3c", "property": "refractive index and optical absorption", "method": {"name": "r²SCAN by independent particles, moved to HSE06's gap, without excitons, local fields, phonons or spin–orbit coupling", "program": "dft", "known_error": "We have no test on magnets, and in our tests on 54 other crystals with direct gaps over 1.2 eV, it missed the refractive index measured below the gap by 3% on average."}, "notes": ["Spin–orbit coupling, which is left out, splits a partly filled f shell, and may change the gap and this spectrum markedly.", "The onsets share the error of HSE06's gap. We have no test on trivalent europium, whose empty 4f level may set the gap, and in our tests on three chalcogenides of divalent europium, whose gaps start from 4f levels, HSE06 was 1 to 1.5 eV narrower than the measured gap.", "Coordinates of k are in the reciprocal axes of the conventional cell.", "The remaining notes are on the crystal's structure and ground state.", "r²SCAN puts Eu's filled 4f levels too high, which narrows the gap of a compound of divalent Eu or closes it, and its volume can be 5% too small. It also binds trivalent Eu too weakly, by about 0.6 eV for each Eu atom beyond its usual error, in our test against measurement.", "Beside the open 4f shell of trivalent Ce, Eu or Yb, the gap in r²SCAN usually opens at the 4f levels, and was 4 to 8 times too narrow in our tests on five oxides.", "r²SCAN can choose the wrong magnetic order, or give one to a crystal that really has none."], "caution": "Some of these results are doubtful; see the notes after them.", "structure": {"cell": {"a": 9.801, "c": 11.447}, "sites": [["Sr", "18e", 0.3695, 0, 0.25], ["Eu", "6a", 0, 0, 0.25], ["Rh", "6b", 0, 0, 0], ["O", "36f", 0.0247, 0.1819, 0.392]], "relaxed_in": "r²SCAN", "starting_structure": "a calculated one from the Materials Project"}, "values": {"refractive_index_at_long_wavelengths": 2.12, "electronic_permittivity": 4.47, "refractive_index_at_589_nm": 2.27, "refractive_index_at_589_nm_by_polarisation": {"across c": 2.08, "along c": 2.6}, "birefringence_at_long_wavelengths": 0.311, "birefringence_at_589_nm": 0.52, "abbe_number": null, "onset_of_direct_absorption_at_1_per_μm_eV": 2.38, "onset_above_band_gap_eV": 0.01, "onset_of_direct_absorption_at_10_per_μm_eV": 2.77, "direct_absorption_at_589_nm_per_μm": 0, "efficiency_of_an_ideal_solar_cell_0.5_μm_thick_by_direct_absorption_percent": 13.5}, "ground_state": {"method": "r²SCAN", "program": "dft", "energy_above_hull_meV_per_atom": 0, "magnetic_order": "antiferromagnetic"}, "notes_on_the_results": {"notes": ["Every transition is moved up by 1.97 eV, which makes the least direct gap 2.38 eV, as in HSE06. That is also its band gap, to within 0.02 eV.", "The transition across r²SCAN's least direct gap, at the zone-boundary point k = (0.5, 0.5, 0), is forbidden or nearly so: its Kane energy 2|p|²/m is under 0.01 eV. No transition at that point up to 3.0 eV higher has a mean Kane energy of 1 eV.", "Up to 9 eV, the mean ε₂, smoothed, has peaks of 4.1 at 3.0 eV, 1.1 at 4.9 eV, 5.8 at 6.7 eV and 5.5 at 8.1 eV.", "The mean index rises by 0.1927 from 656 to 486 nm, for an Abbe number of 6.6, which doesn't count, since the crystal absorbs at or near those wavelengths.", "Sunlight (AM1.5G) offers 7.9 mA/cm² above the band gap of 2.37 eV, of which a film 500 nm thick on a mirror, with no reflection at its front, absorbs 7.1. With only the radiative loss of a perfect absorber with that gap, a film's efficiency would be 13.5%. That is as uncertain as the absorption near the edge.", "The shift exceeds the gap that it corrects, so the strength of the absorption near the edge is uncertain. Where that absorption is strong, the index is uncertain too, even at long wavelengths. In a magnet one shift for all transitions is crude, and those within an ion's own shell, which colour many such crystals, are missing. r²SCAN misplaces the f levels of Eu, so the transitions from or to them are unreliable.", "The remaining notes are on the crystal's structure and ground state.", "Its Eu has a moment of about 6 μB, which marks it as trivalent, or nearly so. The real trivalent ion has no moment in its ground state, since its orbital moment, which is left out here, cancels its spin. r²SCAN also puts its one empty majority-spin 4f level at or just above the Fermi level, which closes any real gap or makes it far too narrow."]}, "run_times": {"this_property": ["HSE06 single point with band energies (22 atoms, 3×3×3 k-mesh, bands at 5 k-points, spin-polarised): 94 s on 16 vCPUs (AMD EPYC).", "r²SCAN single point with independent-particle optics, 2 runs (22 atoms, 128 k-points, spin-polarised): 62 s (1 k-point for the optics, 90 empty bands) and 20 min (132 empty bands) on 16 vCPUs (AMD EPYC).", "Together these used 6.2 vCPU-hours."]}}